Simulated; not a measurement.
{"title": "A matched pair for the selective deposition of HfO₂: HfCp(NMe₂)₃, with BuCCH as the inhibitor, on Cu(111) and on HfO₂", "precursor": "HfCp(NMe₂)₃ [(cyclopentadienyl)tris(dimethylamido)hafnium]", "inhibitor": "BuCCH [1-hexyne]", "co-reactant": "H₂O [water]", "series": ["Selective deposition: HfCp(NMe₂)₃ [(cyclopentadienyl)tris(dimethylamido)hafnium], after each inhibitor, on two surfaces. The first is bare Cu(111), and the second is amorphous HfO₂ with 6.7 OH per nm²"], "method": "Plane-wave PAW DFT, on periodic slabs. Learned potentials quenched any glass and proposed the poses and paths, and r²SCAN+rVV10 refined the lowest, so it gives the structures, bond lengths and charges. The other functionals' energies are single points on those structures, with hybrids only where the slab has a gap. A lower pose or path may exist, and only a few sorts of first reaction were searched. On a layer those were up to three sorts at what is left of the surface, and one attack on the inhibitor.", "known_errors": "Such calculations failed our test of whether they predict a measured selectivity. A kinetic rule, which we fixed beforehand, turned their energies into a call of growth on one surface, on the other, or with no selectivity. It was right for 22 of 50 published cases (44%), where always saying “no selectivity” is right for 25. Of the 25 selective cases it got 6 and had 3 backwards, and it called 9 of the other 25 selective. Where all the functionals agreed it was right for 19 of 38. On 24 further cases it got 11, as does that same guess. This tests the slabs, the energies and that rule together, and says nothing of any one energy's accuracy. The simpler comparisons of rates that are given here weren't tested themselves, and neither they nor the methods' agreement should be read as a forecast of whether or where a film grows. Each surface is one small, ideal patch, which is taken to stay as it is. A rate is that of the most reactive site that was found, however scarce, so a face with few such sites can seem as reactive as one with many. Steps, grain boundaries, dirt, later reactions, the precursor's decomposition in the gas and the growth of nuclei are left out, so a ratio of first steps' rates isn't a film's selectivity. This method's transition states missed our check against measurements: r²SCAN+rVV10 put 18 of 19, mostly of small molecules on silicon and metals, lower against the gas than experiments do, and was off by 0.38 eV on average (76% of their mean size, or 3.7 decades in a rate at 250 °C), and rev-vdW-DF2 by 0.30 eV (59%). A second check judged r²SCAN+rVV10's mean errors by pass marks that we fixed beforehand. Its measurements are mostly of small molecules, and its desorptions mostly of weakly bound ones, near 200 K. The 55 free-energy barriers to desorption from metals were 22% off, mostly too high, which passes, but is no better than guessing one value for all (rev-vdW-DF2 was 30% off, mostly too low, and misses). Without Au and Ag r²SCAN+rVV10's error is 32%, which would miss. The 31 on bare oxides and graphite were 18% off, which passes (rev-vdW-DF2 was 29% off, and misses). The 20 prefactors of desorption were 1.5 decades off, mostly too high, which only just passes, but is no better than guessing one value for all. The 16 free-energy barriers to a first reaction on metals were 26% off, mostly too low, which misses (rev-vdW-DF2 was 26% off, mostly too low, and misses). The 14 free-energy barriers to a layer's decomposition on metals were 51% off, mostly too high, which misses, and is no better than guessing one value for all (rev-vdW-DF2 was 50% off, and misses). The worst was four times too high, in a perfect layer that left its fragments no free site, and 3 more layers gave no value. The 10 chances that a precursor reacts at a collision were 4.2 decades off, too high in 8, which misses, and is no better than guessing one value for all (rev-vdW-DF2 was 4.0 decades off, too high in 8, and misses). About half of those references are our estimates from the dose that saturates a face, whereas the calculation is for its best site. The 12 chances that H₂ or CH₄ reacts at a collision with a metal were 1.6 decades off, too high in 12, which passes (rev-vdW-DF2 was 1.0 decades off, too high in 10, and passes). The 43 full layers' densities were 27% off, which misses. On metals the outcome was right for 42 of 43 molecules that react on heating, and 18 of 27 that leave whole, which misses. Another 5 of its slowest cases hadn't ended. No rate was checked for a precursor of Mo, Ru or Hf, on a native oxide, or for any precursor on a layer.", "definitions": "Energies are electronic ones, in eV, with no zero-point term. A binding energy, a top and a reaction energy count from the surface and the molecule apart, and are negative where they lie lower. A reaction's top is its highest saddle, or what stands in for one, and its products may lie higher still. Its barrier is that top above the whole molecule's bound state, as it's given. No barrier was searched between that state and the gas or a path's start, so the desorption barrier is taken as the binding's size. A reaction's values are those of the site where its path was followed, and its product may lie lower at another. A table of the fastest reaction's rates takes each method's own fastest at each temperature. But on a layer each reaction's way in from the gas was followed too, and gives the top where it's the harder step. A layer's loss counts from the intact layer, with any co-reactant apart. It's that of one of the better-held molecules, so a weaker one may go sooner, and the last ones later. A method that has no value for it is given r²SCAN+rVV10's in the fates. Those and the uptakes are a freshly dosed layer's, before any co-reactant. A star marks what is bound to the surface, and ·H a molecule or ligand that has taken up a hydrogen.", "rates": {"about": "Rates are by transition-state theory, from each named method's energies on r²SCAN+rVV10's structures, with a value for each temperature. The spread is the range of the methods' logarithms. rev-vdW-DF2 and optB88-vdW are close kin, so their agreement shows little. Gases are ideal, with their translation, rigid rotation, symmetry number and spin. Calculated vibrations are r²SCAN+rVV10's harmonic ones, of the whole molecule and of the surface's light atoms that it engages. A small imaginary one counts as real, and any under 50 cm⁻¹ is raised to that. Estimated vibrations come from a rule of ours, which turns a gas's rigid motions into soft vibrations and is fitted to calculated ones, so their prefactors are only typical ones. On 919 calculated states, most of them outside that fit, it misses the free energy's thermal part by 12% on average (about 13-fold in a rate at 280 °C), and by far more with bulky ligands, so it's shifted to match a like calculated state where there is one. For a bulky precursor that is bonded or reacting on an insulator's layer, that shift instead comes from fits of ours to how tightly its structure is held, made on about 4,000 calculated states. With each face left out in turn, they miss those states' thermal part by 5% on average (about threefold in a rate at 250 °C). They're less sure in the most crowded states, and at a top that is no saddle. On a conductor's layer the same fits are used, and are less sure, since they were made on insulators. They're corrected there by half of their mean miss on the clean face, for that precursor or else for others. Every site is taken to cover 0.2 nm², to match the calculated one, to ignore its neighbours and to trap each molecule that strikes it while it's empty. Desorption follows from that by detailed balance. “At once” marks a constant over kT/h, about 10¹³ s⁻¹, where this theory fails and no spread is given. A reaction's rate is how fast an unreacted site is converted for good, if that were its only reaction. A product can fall back until its by-product leaves, or until a further step uses it up, which is assumed to take a second. Only the time that a site spends unreacted is counted, so a rate can exceed that step's. A layer's group that leaves as a molecule counts as lost only once it's in the gas. An H atom that splits off an arriving molecule on a metal is assumed not to return. The rate includes the wait for a molecule, so it can't exceed the collisions, and methods that all reach that limit may still differ on the barrier. Tunnelling, other conformers and a weakly bound molecule's free gliding are left out, so the spread isn't the whole error. These are single steps on an ideal face, and not rates of growth.", "celsius": [150, 250, 350], "pressures_Pa": {"precursor": 10, "inhibitor": 100, "co-reactant": 100}}, "surfaces": {"Cu(111)": {"is": "bare Cu(111)", "work_function_eV": {"r²SCAN+rVV10": 4.93}}, "HfO₂": {"is": "amorphous HfO₂ with 6.7 OH per nm²", "note": "This is one patch of 1.2 nm² of one glass, whose sites differ from each other and from other patches'.", "slab's_band_edges_from_the_vacuum_eV": {"r²SCAN+rVV10": {"highest_filled": -5.69, "lowest_empty": -1.4}, "HSE06-D3(BJ)": {"highest_filled": -6.39, "lowest_empty": -1.07}}}}, "precursor_on_the_clean_surfaces": {"Cu(111)": {"cell": "0.88 nm², 64 atoms before the gas, 4×4 k-points and 510 eV", "doubts": ["Some of these results are doubtful; see the notes after them."], "whole_molecule": {"shortest_distances_Å": {"its N to the face's Cu": 2.24, "its Hf to the face's Cu": 3.09}, "its_most_stretched_bond": "Hf–N, by 4%", "bader_charge_of_the_bound_molecule_e": 0.0, "binding_energy_eV": {"r²SCAN+rVV10": -1.37, "rev-vdW-DF2": -0.8, "optB88-vdW": -1.01, "spread": "0.57 eV (42%)"}, "vibrations": "calculated", "desorption": {"log10_prefactor_per_second_at_250_C": 21.4, "log10_rate_constant_per_second": {"r²SCAN+rVV10": [5.9, 8.9, 10.8], "rev-vdW-DF2": [12.6, "at once", "at once"], "optB88-vdW": [10.1, 12.3, "at once"], "spread": [6.7, null, null]}}}, "fastest_reaction_by_r²SCAN+rVV10_at_250_C": {"equation": "HfCp(NMe₂)₃ → C₁₁H₂₂HfN₃* + H*, by C–H scission", "doubts": ["Some of these results are doubtful; see the notes after them."], "sort": "scission of one of its C–H bonds", "lengths_at_its_top_Å": {"C–H, parting": 1.83}, "bader_charge_of_the_gas's_atoms_at_its_end_e": 0.03, "reaction_energy_eV": {"r²SCAN+rVV10": -0.87, "rev-vdW-DF2": -0.5, "optB88-vdW": -0.7, "spread": "0.37 eV (43%)"}, "vibrations": "calculated", "log10_prefactor_per_second_at_250_C": 15.0, "notes_on_the_results": {"doubts": ["By r²SCAN+rVV10 at 250 °C its H could return within a second, so its rate holds only if that H is carried off."]}}, "other_reactions": [{"equation": "HfCp(NMe₂)₃ → Hf(C₅H₅)(NMe₂)₂* + NMe₂*", "doubts": ["Some of these results are doubtful; see the notes after them."], "r²SCAN+rVV10": {"reaction_energy_eV": -1.3}, "notes_on_the_results": {"doubts": ["At 250 °C its product mostly falls back.", "On its path the molecule comes near its periodic image, so the values include that contact."]}}, {"equation": "HfCp(NMe₂)₃ → Hf(NMe₂)₃* + C₅H₅*", "doubts": ["Some of these results are doubtful; see the notes after them."], "r²SCAN+rVV10": {"reaction_energy_eV": -1.75}, "notes_on_the_results": {"doubts": ["Another proposed path, which might be lower, came to nothing in DFT.", "On its path the molecule comes near its periodic image, so the values include that contact.", "Its reaction energy is that of a lower form of the product, to which no way was calculated."]}}], "notes_on_the_results": {"doubts": ["The bound molecule comes within 2.3 Å of its periodic image, so its energy includes that contact."]}}, "HfO₂": {"cell": "1.19 nm², 105 atoms before the gas, 1×1 k-points and 540 eV", "doubts": ["Some of these results are doubtful; see the notes after them."], "whole_molecule": {"shortest_distances_Å": {"its Hf to the face's O": 2.12, "its N to the face's Hf": 2.43, "its N to the face's H": 1.7}, "its_most_stretched_bond": "Hf–N, by 14%", "bader_charge_of_the_bound_molecule_e": 0.07, "binding_energy_eV": {"r²SCAN+rVV10": -1.75, "rev-vdW-DF2": -1.42, "optB88-vdW": -1.76, "HSE06-D3(BJ)": -1.78, "ωB97M-V": -1.88, "spread": "0.46 eV (26%)"}, "vibrations": "calculated"}, "fastest_reaction_by_r²SCAN+rVV10_at_250_C": {"equation": "O–H* + HfCp(NMe₂)₃ → O–Hf(C₅H₅)(NMe₂)₂* + HNMe₂", "doubts": ["Some of these results are doubtful; see the notes after them."], "sort": "exchange of its NMe₂ with the face's O–H", "lengths_at_its_top_Å": {"O–H, parting": 1.12, "H–N, forming": 1.45, "Hf–O, forming": 2.11}, "reaction_energy_with_the_by_product_in_the_gas_eV": {"r²SCAN+rVV10": -1.68, "rev-vdW-DF2": -1.4, "optB88-vdW": -1.63, "HSE06-D3(BJ)": -1.87, "ωB97M-V": -1.83, "spread": "0.47 eV (28%)"}, "the_same_with_the_product_settled_to_a_lower_form_which_the_rates_do_not_use_eV": {"r²SCAN+rVV10": -1.89, "rev-vdW-DF2": -1.62, "optB88-vdW": -1.85, "HSE06-D3(BJ)": -2.09, "ωB97M-V": -2.02, "spread": "0.47 eV (25%)"}, "desorption_barrier_of_the_by_product_eV": {"r²SCAN+rVV10": 0.79, "rev-vdW-DF2": 0.63, "optB88-vdW": 0.79, "HSE06-D3(BJ)": 0.6, "ωB97M-V": 0.87, "spread": "0.27 eV (34%)"}, "vibrations": "calculated", "log10_prefactor_per_second_at_250_C": 12.5, "notes_on_the_results": {"doubts": ["Another proposed path, which might be lower, came to nothing in DFT."]}}, "other_reactions": [{"equation": "HfCp(NMe₂)₃ → Hf(C₅H₅)(NMe₂)₂* + NMe₂*", "doubts": ["Some of these results are doubtful; see the notes after them."], "r²SCAN+rVV10": {"reaction_energy_eV": -1.46}, "notes_on_the_results": {"doubts": ["No barrier was found.", "At 250 °C its product mostly falls back.", "On its path the molecule comes near its periodic image, so the values include that contact.", "Its reaction energy is that of a lower form of the product, to which no way was calculated."]}}, {"equation": "O–H* + HfCp(NMe₂)₃ → O–Hf(NMe₂)₃* + CpH", "doubts": ["Some of these results are doubtful; see the notes after them."], "r²SCAN+rVV10": {"reaction_energy_with_the_by_product_in_the_gas_eV": -0.36, "the_same_with_the_product_settled_to_a_lower_form_which_the_rates_do_not_use_eV": -1.19}, "notes_on_the_results": {"doubts": ["On its path the molecule comes near its periodic image, so the values include that contact."]}}], "notes_on_the_results": {"doubts": ["The face has rearranged under the bound molecule, in that 1 of its Hf–O bonds parted. The binding includes that, and no barrier to it was searched for."]}}}, "inhibitor_on_the_clean_surfaces": {"Cu(111)": {"cell": "0.88 nm², 64 atoms before the gas, 4×4 k-points and 510 eV", "whole_molecule": {"shortest_distances_Å": {"its C to the face's Cu": 2.02}, "its_most_stretched_bond": "C–C, by 14%", "bader_charge_of_the_bound_molecule_e": -0.7, "binding_energy_eV": {"r²SCAN+rVV10": -2.04, "rev-vdW-DF2": -1.55, "optB88-vdW": -1.49, "spread": "0.55 eV (27%)"}, "vibrations": "calculated", "desorption": {"log10_prefactor_per_second_at_250_C": 18.9, "log10_rate_constant_per_second": {"r²SCAN+rVV10": [-4.9, -0.3, 2.8], "rev-vdW-DF2": [0.9, 4.4, 6.7], "optB88-vdW": [1.6, 5.0, 7.2], "spread": [6.5, 5.3, 4.4]}}}, "fastest_reaction_by_r²SCAN+rVV10_at_250_C": {"equation": "BuCCH → C₆H₉* + H*, by C–H scission", "doubts": ["Some of these results are doubtful; see the notes after them."], "sort": "scission of its C–H bond", "lengths_at_its_top_Å": {"C–H, parting": 1.55}, "bader_charge_of_the_gas's_atoms_at_its_end_e": -0.81, "reaction_energy_eV": {"r²SCAN+rVV10": -1.56, "rev-vdW-DF2": -1.04, "optB88-vdW": -1.03, "spread": "0.53 eV (34%)"}, "vibrations": "calculated", "log10_prefactor_per_second_at_250_C": 14.2, "notes_on_the_results": {"doubts": ["By r²SCAN+rVV10 at 250 °C its H could return within a second, so its rate holds only if that H is carried off."]}}}}, "inhibitor_layers": {"Cu(111)": {"form": "a layer of C₆H₉ from BuCCH, held by C–Cu bonds (BuCCH → C₆H₉* + ½ H₂)", "molecules_in_the_cell": 9, "molecules_per_nm2": 6.1, "height_Å": 8.3, "bonds_to_the_face": {"C–Cu": {"for_each_molecule": 3.0, "mean_Å": 2.05}}, "share_of_the_face_hidden_from_above": 0.98, "widest_opening_from_above_Å": 0.3, "widest_opening_with_one_missing_Å": 2.9, "energy_of_adding_the_first_eV": {"r²SCAN+rVV10": -1.28, "rev-vdW-DF2": -0.9, "optB88-vdW": -0.93, "spread": "0.38 eV (30%)"}, "loss_by_H₂O": {"equation": "C₆H₉* + H₂O → BuCCH + OH*", "doubts": ["Some of these results are doubtful; see the notes after them."], "reaction_energy_with_the_by_product_in_the_gas_eV": {"r²SCAN+rVV10": 1.46, "rev-vdW-DF2": 1.41, "optB88-vdW": 1.59, "spread": "0.18 eV (12%)"}, "vibrations": "calculated", "log10_rate_per_molecule_per_second": {"r²SCAN+rVV10": [-9.1, -5.9, -3.8], "rev-vdW-DF2": [-8.5, -5.8, -4.5], "optB88-vdW": [-10.6, -7.2, -5.2], "spread": [2.1, 1.4, 1.4]}, "notes_on_the_results": {"doubts": ["This is of H₂O's binding. The face has rearranged under the bound molecule, in that 1 of its Cu–C bonds parted. The binding includes that, and no barrier to it was searched for."]}}}, "HfO₂": {"form": "a layer of C₆H₉ from BuCCH, held by C–Hf bonds, in place of some of the face's OH (BuCCH + OH* → C₆H₉* + H₂O)", "molecules_in_the_cell": 6, "molecules_per_nm2": 5.0, "height_Å": 5.5, "bonds_to_the_face": {"C–Hf": {"for_each_molecule": 2.2, "mean_Å": 2.44}}, "share_of_the_face_hidden_from_above": 0.97, "widest_opening_from_above_Å": 1.2, "widest_opening_with_one_missing_Å": 2.6, "face's_protons_left_in_the_cell": {"O–H": 2}, "energy_of_adding_the_first_eV": {"r²SCAN+rVV10": 0.37, "rev-vdW-DF2": 0.45, "optB88-vdW": 0.31, "HSE06-D3(BJ)": 0.15, "ωB97M-V": 0.27, "spread": "0.30 eV (81%)"}, "loss_by_heat": {"equation": "C₆H₉* + H* → BuCCH", "doubts": ["Some of these results are doubtful; see the notes after them."], "reaction_energy_with_the_by_product_in_the_gas_eV": {"r²SCAN+rVV10": 0.56, "rev-vdW-DF2": 0.34, "optB88-vdW": 0.59, "HSE06-D3(BJ)": 0.62, "ωB97M-V": 0.65, "spread": "0.31 eV (55%)"}, "vibrations": "calculated", "log10_rate_per_molecule_per_second": {"r²SCAN+rVV10": [6.2, 7.6, 8.6], "rev-vdW-DF2": [7.6, 8.8, 9.5], "optB88-vdW": [7.6, 8.7, 9.5], "HSE06-D3(BJ)": [5.3, 6.9, 8.0], "ωB97M-V": [3.6, 5.5, 6.8], "spread": [4.0, 3.3, 2.7]}, "notes_on_the_results": {"doubts": ["The step C₆H₉* + H* → BuCCH uses up a cell's 2 remaining acidic H, so by itself it can take at most 2 of its 6 molecules, and only thins the layer.", "The layer is crowded, in that its weakest molecule gains 0.5 eV less than a lone one in r²SCAN+rVV10. Any one molecule's loss can relieve that, so a fast loss may only thin the layer."]}}, "loss_by_H₂O": {"equation": "C₆H₉* + H₂O → BuCCH + OH*", "doubts": ["Some of these results are doubtful; see the notes after them."], "reaction_energy_with_the_by_product_in_the_gas_eV": {"r²SCAN+rVV10": -0.73, "rev-vdW-DF2": -0.74, "optB88-vdW": -0.51, "HSE06-D3(BJ)": -0.55, "ωB97M-V": -0.5, "spread": "0.24 eV (33%)"}, "vibrations": "calculated", "log10_rate_per_molecule_per_second": {"r²SCAN+rVV10": [5.2, 4.7, 4.3], "rev-vdW-DF2": [4.8, 4.3, 3.9], "optB88-vdW": [4.5, 4.0, 3.7], "HSE06-D3(BJ)": [2.6, 2.5, 2.4], "ωB97M-V": [1.5, 1.7, 1.8], "spread": [3.7, 3.0, 2.5]}, "notes_on_the_results": {"doubts": ["The layer is crowded, in that its weakest molecule gains 0.5 eV less than a lone one in r²SCAN+rVV10. Any one molecule's loss can relieve that, so a fast loss may only thin the layer."]}}, "notes_on_the_results": {"doubts": ["At 200 °C, with the inhibitor at 100 Pa and what it gives off at 0.1 Pa, this layer's free energy is about 3.7 eV a cell above that of the clean face, by r²SCAN+rVV10 and a lone molecule's thermal terms. So it would fill only with more of the inhibitor, or less of that gas."]}}}, "precursor_on_a_full_layer": {"Cu(111)": {"note": "These take the layer as given, though r²SCAN+rVV10 doesn't show it to stay at 150 °C.", "cell": "1.48 nm², with 243 atoms in the slab and its layer, 2×2 k-points and a cutoff of 510 eV", "not_searched": ["No attack on the inhibitor was searched, since none of the usual sorts suits it and this precursor.", "The clean face's reaction HfCp(NMe₂)₃ → Hf(NMe₂)₃* + C₅H₅* wasn't searched here."], "whole_molecule": {"shortest_distances_Å": {"its C to an inhibitor's H": 2.74}, "height_of_its_Hf_above_the_undisturbed_layer's_highest_heavy_atom_Å": 4.5, "bader_charge_of_the_bound_molecule_e": 0.01, "binding_energy_eV": {"r²SCAN+rVV10": -0.48, "rev-vdW-DF2": -0.42, "optB88-vdW": -0.66, "spread": "0.24 eV (50%)"}, "vibrations": "estimated", "desorption": {"log10_rate_constant_per_second": {"r²SCAN+rVV10": ["at once", "at once", "at once"], "rev-vdW-DF2": ["at once", "at once", "at once"], "optB88-vdW": [12.6, "at once", "at once"]}}}}, "HfO₂": {"note": "These take the layer as given, though r²SCAN+rVV10 doesn't show it to stay at 150 or 250 or 350 °C.", "cell": "1.19 nm², with 183 atoms in the slab and its layer, 1×1 k-points and a cutoff of 540 eV", "not_searched": ["No attack on the inhibitor was searched, since none of the usual sorts suits it and this precursor.", "The clean face's reaction O–H* + HfCp(NMe₂)₃ → O–Hf(NMe₂)₃* + CpH wasn't searched here.", "The clean face's reaction HfCp(NMe₂)₃ → Hf(C₅H₅)(NMe₂)₂* + NMe₂* wasn't searched here."], "whole_molecule": {"shortest_distances_Å": {"its H to an inhibitor's H": 2.18}, "height_of_its_Hf_above_the_undisturbed_layer's_highest_heavy_atom_Å": 0.7, "bader_charge_of_the_bound_molecule_e": 0.01, "binding_energy_eV": {"r²SCAN+rVV10": -0.82, "rev-vdW-DF2": -0.75, "optB88-vdW": -1.14, "HSE06-D3(BJ)": -0.82, "ωB97M-V": -0.96, "spread": "0.39 eV (48%)"}, "vibrations": "estimated", "desorption": {"log10_prefactor_per_second_at_250_C": 19.1, "log10_rate_constant_per_second": {"r²SCAN+rVV10": [10.7, 12.3, "at once"], "rev-vdW-DF2": [11.5, 13.0, "at once"], "optB88-vdW": [6.8, 9.2, 10.8], "HSE06-D3(BJ)": [10.6, 12.3, "at once"], "ωB97M-V": [9.0, 11.0, 12.3], "spread": [4.7, 3.8, null]}}}}}, "precursor_on_a_layer_with_one_molecule_missing": {"Cu(111)": {"note": "These take the layer as given, though r²SCAN+rVV10 doesn't show it to stay at 150 °C.", "cell": "1.48 nm², with 228 atoms in the slab and its layer, 2×2 k-points and a cutoff of 510 eV", "not_searched": ["No attack on the inhibitor was searched, since none of the usual sorts suits it and this precursor.", "The clean face's reaction HfCp(NMe₂)₃ → Hf(NMe₂)₃* + C₅H₅* wasn't searched here."], "whole_molecule": {"shortest_distances_Å": {"its H to an inhibitor's H": 2.22}, "height_of_its_Hf_above_the_undisturbed_layer's_highest_heavy_atom_Å": 2.8, "bader_charge_of_the_bound_molecule_e": 0.01, "binding_energy_eV": {"r²SCAN+rVV10": -0.66, "rev-vdW-DF2": -0.61, "optB88-vdW": -0.94, "spread": "0.33 eV (50%)"}, "vibrations": "estimated", "desorption": {"log10_rate_constant_per_second": {"r²SCAN+rVV10": [12.6, "at once", "at once"], "rev-vdW-DF2": ["at once", "at once", "at once"], "optB88-vdW": [9.2, 11.1, 12.4]}}}}, "HfO₂": {"note": "These take the layer as given, though r²SCAN+rVV10 doesn't show it to stay at 150 or 250 or 350 °C.", "cell": "1.19 nm², with 170 atoms in the slab and its layer, 1×1 k-points and a cutoff of 540 eV", "not_searched": ["No attack on the inhibitor was searched, since none of the usual sorts suits it and this precursor.", "The clean face's reaction O–H* + HfCp(NMe₂)₃ → O–Hf(NMe₂)₃* + CpH wasn't searched here.", "The clean face's reaction HfCp(NMe₂)₃ → Hf(C₅H₅)(NMe₂)₂* + NMe₂* wasn't searched here."], "whole_molecule": {"shortest_distances_Å": {"its H to an inhibitor's H": 2.05}, "height_of_its_Hf_above_the_undisturbed_layer's_highest_heavy_atom_Å": 0.7, "bader_charge_of_the_bound_molecule_e": 0.01, "binding_energy_eV": {"r²SCAN+rVV10": -0.87, "rev-vdW-DF2": -0.69, "optB88-vdW": -1.15, "HSE06-D3(BJ)": -0.83, "ωB97M-V": -1.07, "spread": "0.46 eV (53%)"}, "vibrations": "estimated", "desorption": {"log10_prefactor_per_second_at_250_C": 19.1, "log10_rate_constant_per_second": {"r²SCAN+rVV10": [10.1, 11.8, 13.0], "rev-vdW-DF2": [12.3, "at once", "at once"], "optB88-vdW": [6.8, 9.2, 10.7], "HSE06-D3(BJ)": [10.6, 12.2, "at once"], "ωB97M-V": [7.7, 9.9, 11.4], "spread": [5.5, null, null]}}}}}, "comparison": {"about": "These are calculated steps on ideal slabs, and no forecast of whether or where a film grows, even where the methods agree. A rule that we built on such steps called 22 of 50 published cases of selective deposition rightly (44%), where always saying “no selectivity” gets 25. What follows comes from the same states as the rates above. The precursor's uptake is how often an empty site gains it for at least a second. Where the bound molecule stays that long, every collision is assumed to count, less any that a calculated saddle before that state turns back. Otherwise it's the collisions times the chance of its likeliest reaction that leaves its central atom there. It has a range where a product can fall back or carry that atom off, or where the whole molecule, if it ignored its neighbours, would fill most sites but leaves within a second, as the further step that uses that state up takes a second or no time. Where r²SCAN+rVV10 has a by-product leave within that second, its calculated exit is the further step, and gives no range. By our own criterion the inhibitor stays where a lone molecule takes the layer's form within 100 s at 100 Pa, and then can't return to the gas within a second. A form that loses an H to a metal, or an acidic one to a bare metallic nitride's N or a metal's adsorbed O (whose hop to the metal is assumed), stays instead unless it's over 0.2 eV uphill in free energy, with that H adsorbed or gone as H₂ at 0.1 Pa, and always where we lack the H's energy. The layer is then taken to be complete, unless heat removes one of its molecules, or takes one over the top of a scission on a metal (other than a β hydrogen's), within a second, which may only thin it, and the precursor then has no rate. Nor has it where a form that wouldn't last crosses such a top, or loses one of two fragments other than H, sooner than it returns to the gas. Otherwise, where no form stays the surface is taken to be clean, though a few molecules may still break there, and where only another form does, whose layer wasn't calculated, the precursor has no rate. A layer is full by our own cut-off on what a further molecule gains, and a missing molecule's site is as it was before the inhibitor came. Further bonds, cross-links and reactions of a molecule's leftover ligands are left out, and only a few sorts of loss were searched. A form that has given off a by-product is assumed not to return, though on a hydroxylated oxide it might, by taking a neighbouring OH's proton.", "the_inhibitor's_fate": {"Cu(111)": {"note": "These leave out its decomposition, which has no calculated rate.", "r²SCAN+rVV10": ["stays in another form", "stays unless it decomposes", "stays unless it decomposes"], "rev-vdW-DF2": ["reacts too slowly to stay", "stays unless it decomposes", "stays unless it decomposes"], "optB88-vdW": ["reacts too slowly to stay", "stays unless it decomposes", "stays unless it decomposes"]}, "HfO₂": {"r²SCAN+rVV10": ["has no known fate (its layer's energies and a lone molecule's disagree)", "is thinned by heat", "is thinned by heat"], "rev-vdW-DF2": ["reacts too slowly to stay", "has no known fate (its layer's energies and a lone molecule's disagree)", "is thinned by heat"], "optB88-vdW": ["has no known fate (its layer's energies and a lone molecule's disagree)", "is thinned by heat", "is thinned by heat"], "HSE06-D3(BJ)": ["is thinned by heat", "is thinned by heat", "is thinned by heat"], "ωB97M-V": ["has no known fate (its layer's energies and a lone molecule's disagree)", "is thinned by heat", "is thinned by heat"]}}, "log10_of_the_precursor's_uptake_on_Cu(111)_over_that_on_HfO₂": {"without the inhibitor": {"r²SCAN+rVV10": [0.0, -0.1, -0.8], "rev-vdW-DF2": [-1.6, -2.5, -2.8], "optB88-vdW": [-0.1, -0.8, -1.6], "spread": [1.6, 2.4, 2.0]}}, "at_250_C": {"the inhibitor": "By r²SCAN+rVV10, on Cu(111) the inhibitor stays unless it decomposes, and on HfO₂ it is thinned by heat. On Cu(111) the layer's form lasts only if the H that it loses is carried off. On Cu(111) no rate is given for the layer's loss by heat. On HfO₂ heat removes a better-held molecule of the layer in about 10^-8 s (C₆H₉* + H* → BuCCH, +0.6 eV), but that uses up the acidic H, and so only thins it. What that leaves can differ from the calculated gap. On HfO₂ H₂O removes a better-held molecule of the layer in about 10^-5 s (C₆H₉* + H₂O → BuCCH + OH*, -0.7 eV), which may only thin it, as it's crowded. What that leaves can differ from the calculated gap. By rev-vdW-DF2, on HfO₂ it has no known fate (its layer's energies and a lone molecule's disagree).", "without the inhibitor": "By r²SCAN+rVV10, on Cu(111) the precursor is taken up by reacting (HfCp(NMe₂)₃ → C₁₁H₂₂HfN₃* + H*, by C–H scission), at about 10^4 s⁻¹. On Cu(111) that holds only if the H that it loses doesn't return, which is unlikely unless it reacts further, as the step is uphill in free energy even with that H gone as H₂. On HfO₂ the precursor is taken up by reacting (O–H* + HfCp(NMe₂)₃ → O–Hf(C₅H₅)(NMe₂)₂* + HNMe₂), at about 10^4 s⁻¹. Its calculated uptake is within tenfold on the two by r²SCAN+rVV10 and optB88-vdW, but at least tenfold faster on HfO₂ by rev-vdW-DF2. It's over 1 s⁻¹ on both by all 3 methods."}}, "run_times": {"about": "Measured hours of all the calculations that this pair draws on, most of which other records share. A card is a GPU.", "programs": ["dft", "dft", "PET-MAD-S 1.6.0", "dft-python", "simple-dftd3 1.7"], "r²SCAN+rVV10": {"core_hours": 2670.76, "card_hours": 0.13}, "rev-vdW-DF2": {"core_hours": 331.64}, "optB88-vdW": {"core_hours": 241.63}, "HSE06-D3(BJ)": {"core_hours": 160.94, "card_hours": 0.13}, "ωB97M-V": {"core_hours": 485.58, "card_hours": 0.31}, "searches, and other runs": {"core_hours": 1115.03, "card_hours": 0.36}}}